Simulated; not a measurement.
{"formula": "RuO4", "space_group": "P-43n", "property": "electric field gradients and quadrupole couplings", "method": {"name": "r²SCAN+rVV10", "program": "dft", "known_error": "In our tests on 74 crystals, 83 quadrupole couplings of various elements lay typically 10% from the measured ones, and within 25% four times in five, though small ones can be far off."}, "notes": ["The gradients are for atoms at rest. Vzz is the tensor's principal value of largest size. A coupling is the size of eQVzz/h, for the isotope's tabulated quadrupole moment Q (Stone, IAEA, INDC(NDS)-0833, 2021). A site's number counts its element's sites in the structure's order.", "The remaining notes are on the crystal's structure and ground state.", "In a crystal of molecules, the gap in r²SCAN+rVV10 was typically 35 to 45% narrower than by G₀W₀ in our tests."], "values": {"sites": {"Ru1": {"Vzz_1e21_V_per_m2": 0.0}, "Ru2": {"Vzz_1e21_V_per_m2": 0.42, "asymmetry": 0.0, "isotope": "101Ru", "quadrupole_coupling_size_MHz": 4.63, "highest_NQR_line_MHz": 1.39}, "O1": {"Vzz_1e21_V_per_m2": 5.47, "asymmetry": 0.0, "Vzz_axis": "along ⟨111⟩ (towards a neighbouring Ru)", "isotope": "17O", "quadrupole_coupling_size_MHz": 3.38, "highest_NQR_line_MHz": 1.02}, "O2": {"Vzz_1e21_V_per_m2": 5.54, "asymmetry": 0.04, "Vzz_axis": "along ⟨111⟩ (towards a neighbouring Ru)", "isotope": "17O", "quadrupole_coupling_size_MHz": 3.43, "highest_NQR_line_MHz": 1.03}}}, "structure": {"cell": {"a": 8.308}, "sites": [["Ru", "2a", 0, 0, 0], ["Ru", "6c", 0.25, 0.5, 0], ["O", "8e", 0.117, 0.117, 0.117], ["O", "24i", 0.1164, 0.3664, 0.3819]], "relaxed_in": "r²SCAN+rVV10", "starting_structure": "a calculated one from the Materials Project"}, "ground_state": {"method": "r²SCAN+rVV10", "program": "dft", "energy_above_hull_meV_per_atom": 88, "magnetic_order": "none"}, "notes_on_the_results": {"notes": ["By Löwdin's projections, O1's p orbital along the axis of Vzz holds 1.41 electrons, and the two across it 1.56 each on average; O2's p orbital along the axis of Vzz holds 1.41 electrons, and the two across it 1.56 each on average. These counts move charge from anions to cations, so they compare only between sites with like neighbours, and to about 0.03 electron. In our tests an imbalance of under 0.2 electron followed the gradient poorly."]}, "run_times": {"this_property": ["r²SCAN+rVV10 single point with electric field gradients (40 atoms, 5×5×5 k-mesh): 9 s on 16 vCPUs (AMD EPYC).", "r²SCAN+rVV10 single point (40 atoms, 5×5×5 k-mesh): 33 s on 16 vCPUs (Intel Xeon).", "Together these used 11 vCPU-minutes."]}}